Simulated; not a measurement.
{"material": "Sr on InGaAs₂(001)", "family": "semiconductors under one contact", "design": {"semiconductor": "InGaAs2", "face": "(001)", "contact": "Sr"}, "name": "Sr on InGaAs₂(001)", "semiconductor": "InGaAs2", "semiconductor_face": "(001)", "contact": "Sr", "contact_structure": "fcc", "contact_space_group": "Fm-3m", "spin": "none, so any magnetic order is left out", "terminating_element": null, "segregated_element": null, "method": "Periodic cells of alternating semiconductor and contact, each with two interfaces and its own orientation of the contact, which takes the strain. The learned potential PET-MAD chose each cell's endings and arrangement. Our DFT code then relaxed all but the semiconductor's middle in r²SCAN (PAW, 480 eV). A barrier joins r²SCAN's Fermi level to the bulk's HSE06 band edges through the electrostatic potential in that middle, with spin–orbit coupling in the valence edge. It and the interface energy are means of the cell's two interfaces. The interface energy is against the bulk semiconductor and the strained contact, whose strain energy is the learned potential's, at the chemical potentials given, which are in the middle of any range that is left free, and against the pure element for any added atoms. That with no reservoir has each cell at the potentials that favour it least, of those that the two crystals allow with the difference between the two mixed elements held as given. A relaxation has settled once its forces are under 0.12 eV/Å and the next step promises under 0.03 eV, or once they are under 0.35 eV/Å and two steps have gained under 0.03 eV.", "check_against_measurements": {"summary": "The calculated electron barriers were compared with 84 published values, for cleanly laid metals and a few silicides on 16 semiconductors, and their difference between two semiconductors under one contact was 0.42 eV off (root mean square), or 0.38 eV without two partly finished cases. Diamond, SiC, GaN and ZnO were then set aside, as their barriers had been 0.6 to 1.2 eV off in separate checks of changing the contact, and on the other eleven it was 0.30 eV off, against 0.58 eV for predicting none, with barriers that were 0.16 eV too low on average, and nearly 0.4 eV on ZnS, ZnTe and CdTe. The difference between two contacts on one III–V crystal was worse than predicting none, and so was that between two nitrides or other such compounds on Si or Ge. On Ge, counting a later comparison, six of the seven contacts that were calculated under 0.35 eV measure 0.49 to 0.60. The ordered alloys, InAs, GaSb, AlSb, AlP, BP, BAs, BeTe, CdSe, the polar faces of CdS, compound contacts on any of these but Si and Ge, hole barriers, interface energies and the effect of changing the face are unchecked.", "properties": {"electron barrier": {"bar": "missed, with an error in a change of 0.42 eV, against a bar of 0.40 and 1.50 for predicting no change, once two partly finished cases are counted", "least_change_taken_as_resolved": "0.45 eV"}}, "failed": {"a barrier's change between two contacts on one III–V crystal": "an error in a change of 0.22 eV, against a bar of 0.40 and 0.17 for predicting no change", "a barrier's change between two nitrides or other such compounds on Si or Ge": "an error in a change of 0.36 eV, against a bar of 0.40 and 0.26 for predicting no change"}}, "notes": ["arsenic's chemical potential is against its layers as r²SCAN relaxed them, which lie much further apart than in grey arsenic", "every interface is clean and at 0 K; the search lets the outer 3 to 4 Å of each crystal mix, which for a reactive metal can take up most or all of the contact, as that may be only 11 Å thick", "the search is short and can miss the lowest arrangement, and the barriers have no image lowering or band bending", "the k-mesh is shifted to leave out the zone's centre, so states at a band's very edge aren't sampled; a negative barrier means that the Fermi level lies in the band, and its size is rough", "VASP supplied the band edges' small steps from the k-mesh to the true extrema, and the spin–orbit shift", "the two mixed elements' chemical potentials differ as the energies of formation of InAs and GaAs do, or as nearly as the contact allows", "InGaAs₂ is an ordered crystal, which stands for the alloy with equal parts"], "caution": "Some of these results are doubtful; see the notes after them.", "electron_barrier_eV": -0.67, "hole_barrier_eV": 1.19, "hse06_band_gap_eV": 0.52, "interface_energy_J_per_m2": -3.13, "interface_energy_with_no_reservoir_J_per_m2": -2.88, "values_are": "means over the cells", "cells_without_a_result": 0, "barrier_standard_error_eV": 0.14, "barrier_standard_error_is": "from the 0.14 eV by which such a contact's cells usually scatter", "chemical_potentials_against_the_elements_eV": {"In": -0.36, "Ga": -0.49, "As": -0.36, "Sr": 0.0}, "cells": [{"contact_face": "(100)", "contact_strains_percent": [-3.7, -3.7], "area_angstrom2": 69.0, "formula": "As38Ga16In16Sr20", "electron_barrier_eV": -0.67, "hole_barrier_eV": 1.19, "interface_energy_J_per_m2": -3.13, "rough_electron_barriers_at_the_semiconductors_upper_and_lower_faces_from_the_field_in_its_middle_eV": [-0.79, -0.55], "k_mesh": [4, 4, 1], "largest_force_eV_per_angstrom": 0.065, "relaxation_settled": true, "thickest_mixed_layer_angstrom": 5.6, "contact_atoms": 20, "contact_atoms_over_3.6_angstrom_from_the_semiconductors": 0, "structure_from_the_learned_potential": {"lattice_angstrom": [[8.308, 0.0, 0.0], [0.0, 8.308, 0.0], [-3.863, -1.389, 37.544]], "species": ["As", "As", "As", "Sr", "As", "Sr", "As", "Sr", "Sr", "In", "In", "In", "In", "As", "As", "As", "As", "Ga", "Ga", "Ga", "Ga", "As", "As", "As", "As", "In", "In", "In", "In", "As", "As", "As", "As", "Ga", "Ga", "Ga", "Ga", "As", "As", "As", "As", "In", "In", "In", "In", "As", "As", "As", "As", "Ga", "Ga", "Ga", "Ga", "As", "As", "As", "As", "In", "In", "In", "In", "As", "As", "As", "As", "Ga", "Ga", "Ga", "Ga", "Sr", "Sr", "Sr", "Sr", "As", "As", "As", "As", "Sr", "Sr", "Sr", "Sr", "As", "Sr", "Sr", "Sr", "Sr", "Sr", "Sr", "Sr", "Sr"], "cartesian_positions_angstrom": [[7.706, 1.306, -15.348], [3.829, 1.532, -16.805], [6.18, 5.928, -12.821], [-0.053, 0.168, -12.581], [2.031, 6.195, -12.966], [4.115, -0.022, -12.371], [2.265, 2.313, -12.572], [4.068, 4.345, -11.192], [0.061, 4.304, -11.386], [6.216, 1.746, -10.501], [6.254, 7.076, -10.192], [2.022, 6.977, -10.193], [2.106, 1.491, -10.042], [4.157, 6.261, -8.723], [4.254, 2.074, -8.674], [8.282, 6.204, -8.722], [8.235, 2.071, -8.728], [-0.005, 0.004, -7.291], [8.304, 4.116, -7.29], [4.168, 0.011, -7.256], [4.171, 4.156, -7.288], [6.243, 8.298, -5.925], [6.238, 4.162, -5.936], [2.075, 0.002, -5.941], [2.083, 4.157, -5.954], [6.231, 6.231, -4.323], [6.231, 2.077, -4.323], [2.077, 6.231, -4.323], [2.077, 2.077, -4.323], [0.0, 6.231, -2.726], [8.308, 2.077, -2.726], [4.154, 6.231, -2.726], [4.154, 2.077, -2.726], [0.0, 0.0, -1.363], [8.308, 4.154, -1.363], [4.154, 0.0, -1.363], [4.154, 4.154, -1.363], [6.231, 8.308, 0.0], [6.231, 4.154, 0.0], [2.077, 0.0, 0.0], [2.077, 4.154, 0.0], [6.231, 6.231, 1.597], [6.231, 2.077, 1.597], [2.077, 6.231, 1.597], [2.077, 2.077, 1.597], [0.0, 6.231, 3.195], [8.308, 2.077, 3.195], [4.154, 6.231, 3.195], [4.154, 2.077, 3.195], [0.0, 0.0, 4.557], [8.308, 4.154, 4.557], [4.154, 0.0, 4.557], [4.154, 4.154, 4.557], [6.231, 8.296, 5.904], [6.23, 4.153, 5.905], [2.078, -0.01, 5.993], [2.078, 4.153, 5.993], [6.23, 6.225, 7.468], [6.237, 2.07, 7.444], [2.021, 6.225, 7.602], [2.024, 2.071, 7.584], [8.178, 6.214, 9.233], [8.178, 2.061, 9.209], [4.239, 6.217, 9.214], [4.251, 2.064, 9.19], [5.03, 4.135, 10.479], [5.024, 8.3, 10.477], [7.767, 4.122, 10.739], [7.772, 8.305, 10.731], [2.113, 6.218, 11.405], [2.136, 2.064, 11.341], [6.218, 6.228, 12.54], [6.225, 2.048, 12.577], [3.851, 8.297, 12.864], [3.862, 4.132, 12.844], [-0.991, 2.035, 15.493], [-0.862, 6.227, 15.335], [1.222, 8.416, 14.899], [1.213, 4.043, 14.914], [5.112, 8.338, 15.776], [5.208, 4.106, 15.67], [2.867, 2.104, 16.992], [-0.555, 6.533, 18.322], [-0.138, 2.383, 18.519], [3.639, 4.18, 19.038], [3.042, 0.11, 19.316], [6.058, 2.08, 22.366], [6.166, 6.332, 21.817], [1.682, 1.885, 22.884], [1.765, 5.976, 21.965]]}, "structure_relaxed_in_r2scan": {"lattice_angstrom": [[8.308, 0.0, 0.0], [0.0, 8.308, 0.0], [-3.841, -1.184, 37.705]], "species": ["As", "As", "As", "Sr", "As", "Sr", "As", "Sr", "Sr", "In", "In", "In", "In", "As", "As", "As", "As", "Ga", "Ga", "Ga", "Ga", "As", "As", "As", "As", "In", "In", "In", "In", "As", "As", "As", "As", "Ga", "Ga", "Ga", "Ga", "As", "As", "As", "As", "In", "In", "In", "In", "As", "As", "As", "As", "Ga", "Ga", "Ga", "Ga", "As", "As", "As", "As", "In", "In", "In", "In", "As", "As", "As", "As", "Ga", "Ga", "Ga", "Ga", "Sr", "Sr", "Sr", "Sr", "As", "As", "As", "As", "Sr", "Sr", "Sr", "Sr", "As", "Sr", "Sr", "Sr", "Sr", "Sr", "Sr", "Sr", "Sr"], "cartesian_positions_angstrom": [[7.662, 1.087, -15.395], [3.82, 1.221, -16.833], [6.194, 6.004, -12.812], [-0.044, 0.164, -12.62], [2.086, 6.214, -12.866], [4.153, 0.093, -12.611], [2.195, 2.368, -12.578], [4.09, 4.376, -11.315], [0.052, 4.331, -11.515], [6.22, 1.75, -10.421], [6.213, 7.086, -10.231], [2.055, 7.003, -10.22], [2.116, 1.515, -10.064], [4.153, 6.259, -8.704], [4.242, 2.095, -8.633], [8.276, 6.233, -8.742], [8.253, 2.09, -8.685], [-0.006, 0.001, -7.305], [8.305, 4.158, -7.311], [4.163, 0.009, -7.264], [4.165, 4.176, -7.286], [6.241, 8.304, -5.911], [6.239, 4.165, -5.92], [2.07, -0.003, -5.923], [2.075, 4.161, -5.935], [6.231, 6.231, -4.323], [6.231, 2.077, -4.323], [2.077, 6.231, -4.323], [2.077, 2.077, -4.323], [0.0, 6.231, -2.726], [8.308, 2.077, -2.726], [4.154, 6.231, -2.726], [4.154, 2.077, -2.726], [0.0, 0.0, -1.363], [8.308, 4.154, -1.363], [4.154, 0.0, -1.363], [4.154, 4.154, -1.363], [6.231, 8.308, 0.0], [6.231, 4.154, 0.0], [2.077, 0.0, 0.0], [2.077, 4.154, 0.0], [6.231, 6.231, 1.597], [6.231, 2.077, 1.597], [2.077, 6.231, 1.597], [2.077, 2.077, 1.597], [0.0, 6.231, 3.195], [8.308, 2.077, 3.195], [4.154, 6.231, 3.195], [4.154, 2.077, 3.195], [0.0, 0.0, 4.557], [8.308, 4.154, 4.557], [4.154, 0.0, 4.557], [4.154, 4.154, 4.557], [6.224, 8.303, 5.894], [6.224, 4.159, 5.894], [2.076, -0.004, 5.963], [2.076, 4.16, 5.963], [6.217, 6.232, 7.477], [6.221, 2.077, 7.457], [2.045, 6.232, 7.599], [2.043, 2.078, 7.58], [8.196, 6.231, 9.188], [8.195, 2.079, 9.169], [4.227, 6.229, 9.209], [4.227, 2.077, 9.178], [5.009, 4.139, 10.495], [5.0, 8.322, 10.494], [7.758, 4.142, 10.651], [7.76, 8.321, 10.644], [2.119, 6.228, 11.499], [2.143, 2.083, 11.436], [6.256, 6.246, 12.596], [6.298, 2.062, 12.667], [3.895, 8.315, 12.851], [3.908, 4.146, 12.843], [-0.922, 2.072, 15.516], [-0.85, 6.262, 15.348], [1.3, 8.403, 15.072], [1.298, 4.107, 15.151], [5.162, 8.356, 15.863], [5.237, 4.137, 15.75], [2.919, 2.062, 17.015], [-0.522, 6.441, 18.383], [-0.081, 2.321, 18.576], [3.685, 4.131, 19.068], [3.138, 0.058, 19.357], [6.065, 1.976, 22.28], [6.099, 6.208, 21.869], [1.73, 1.994, 22.735], [1.813, 5.928, 21.991]]}}], "notes_on_the_results": {"notes": ["in cell 1 the two interfaces together are rich in the semiconductor's anions, as the search could choose among a face's endings and add atoms; a real contact with fewer to draw on could have another barrier", "in cell 1 none of the contact's atoms is clear of the semiconductor's, so the Fermi level is the reacted layer's, which needn't be a metal", "at electron barriers under 0.17 eV the Fermi level is inside r²SCAN's own conduction band, whose electrons may hold the barrier up", "in its cell the two crystals have mixed, so the interface isn't abrupt: the barrier there is that of the mixed layer found, and not of the contact's own crystal and face, and the interface energy includes the heat of that reaction, as far as this thin cell and short search let it go", "the search could add or remove atoms at the chemical potentials given, as if from a reservoir, and the interface energy includes what that gained; had the two crystals been their only source, with pure elements left over or the alloy's proportions shifted, the same cells would give −2.88 J/m², or less if those elements reacted in turn", "along (001) this ordered alloy is a stack of pure planes, and the search tried only three of each face's four endings, so which parent compound's layer meets the contact, and a surplus of up to a plane, may come from that limit or from only a slight preference", "the calculated gap is 0.2 to 0.4 eV narrower than the measured one"]}, "run_times": ["structure search with the learned potential PET-MAD, 3 runs (90 to 132 atoms): 289 to 525 s each on 16 vCPUs (AMD EPYC).", "r²SCAN relaxation in our DFT code (90 atoms): 157 s on 16 vCPUs (Intel Xeon).", "r²SCAN single point in our DFT code (90 atoms): 645 s on 16 vCPUs (Intel Xeon)."]}